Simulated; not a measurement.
{"formula": "V3Ge", "space_group": "Pm-3n", "property": "the elastic constants, and the bulk, shear and Young's moduli", "method": {"name": "small strains, starting from the crystal as relaxed in vdW-DF-cx", "program": "VASP 6.6.1", "run_in": "vdW-DF-cx", "as_run": ["VASP strained the relaxed crystal, in vdW-DF-cx."], "in_general": "The cell is strained slightly along each independent direction, its atoms are relaxed, and the elastic constants are read from the stresses, in the ground state's own method and magnetic order. The moduli are Hill's means for a dense polycrystal at 0 K. They say how a perfect crystal gives at first, and nothing of when it yields or breaks. Our DFT code, VASP or ABINIT gives the forces and stresses, and our own scripts fit the constants to them. Outside our DFT code they also relax the atoms, and they correct VASP's stress for its cutoff."}, "notes": ["VASP strained the relaxed crystal, in vdW-DF-cx."], "values": {"bulk_modulus_in_GPa": 200, "shear_modulus_in_GPa": 48, "Young's_modulus_in_GPa": 133}, "structure": {"cell": {"a": 4.71}, "sites": [["V", "6c", 0.25, 0, 0.5], ["Ge", "2a", 0, 0, 0]], "relaxed_in": "vdW-DF-cx", "starting_structure": "a measured one from the Crystallography Open Database"}, "notes_on_the_results": {"notes": ["Elastic constants in GPa (atoms relaxed under strains of about 2%): C₁₁ = 253, C₁₂ = 173, C₄₄ = 53.5.", "A polycrystal, by Hill's mean: bulk modulus 200 GPa, shear modulus 47.7 GPa, Young's modulus 133 GPa, Poisson's ratio 0.39."]}, "run_times": {"this_calculation": ["The learned potential PET-OMat, finite-difference Hessian to precondition DFT's relaxation, 2 runs (8 atoms): 8 s each on 4 vCPUs (AMD EPYC).", "VASP, vdW-DF-cx relaxation in a fixed cell for the elastic constants, 2 runs (8 atoms, 15×15×15 k-mesh): 19 min (3 steps) and 35 min (5 steps) on 16 vCPUs.", "Together these used 15 vCPU-hours."]}}